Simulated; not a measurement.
{"formula": "CaGa2SnO6", "space_group": "R-3", "property": "Seebeck coefficient against doping and temperature", "of": {"carriers": "electrons"}, "method": {"name": "Boltzmann equation at a constant relaxation time, on r²SCAN's bands with spin–orbit coupling", "program": "The DFT code and BoltzTraP2 26.3.1", "known_error": "In our only tests with gaps over 1 eV in r²SCAN, on three oxides and TiCoSb, whose gaps reach 2.2 eV, it fell short of all 14 measured coefficients, typically by a third."}, "notes": ["BoltzTraP2 interpolated the bands from 318 k-points that symmetry leaves distinct, and misses further points near the edges by about 2 meV.", "Each mass is that of one parabolic band with as many electrons and the same conductivity or Seebeck coefficient.", "The values without an axis are for grains of all orientations side by side.", "While one sign of carrier conducts, the coefficient depends on how the relaxation time changes with energy, and not on its length. The second set of values has scattering in proportion to the density of states, which in doped crystals missed measurements by more, nearly always falling short, and sometimes had the wrong sign.", "The highest power factor is sought among the dopings of 10¹⁷ to 10²¹ per cm³ that give the coefficient the carriers' own sign, and leave the Fermi level within 0.5 eV of the gap.", "Doping only moves the Fermi level in the static crystal's bands, which is crude at 10²¹ per cm³. Phonon drag and polarons are left out, and whether the crystal can be so doped or so heated isn't calculated.", "The remaining notes are on the crystal's structure and ground state.", "The gap in r²SCAN is typically 20 to 30% too narrow, by our tests."], "caution": "Some of these results are doubtful; see the notes after them.", "values": {"net_doping_per_cm3": [1e+18, 1e+19, 1e+20, 1e+21], "seebeck_coefficient_microvolt_per_K": {"300 K": [-365, -178, -52, null], "600 K": [-455, -261, -98, null], "900 K": [-509, -313, -136, null]}, "seebeck_coefficient_with_scattering_by_density_of_states_microvolt_per_K": {"300 K": [-316, -138, -31, null], "600 K": [-406, -214, -64, null], "900 K": [-458, -263, -94, null]}, "seebeck_coefficient_by_axis_microvolt_per_K": {"a": {"300 K": [-365, -179, -52, null], "600 K": [-456, -262, -99, null], "900 K": [-510, -314, -137, null]}, "c": {"300 K": [-365, -178, -51, null], "600 K": [-454, -260, -97, null], "900 K": [-508, -312, -135, null]}}, "conductivity_over_relaxation_time_1e18_per_ohm_m_s": {"300 K": [0.076, 0.76, 7.1, null], "600 K": [0.074, 0.73, 7.0, null], "900 K": [0.072, 0.71, 6.8, null]}, "conductivity_over_relaxation_time_by_axis_1e18_per_ohm_m_s": {"a": {"300 K": [0.086, 0.85, 8.0, null], "600 K": [0.083, 0.82, 7.8, null], "900 K": [0.08, 0.8, 7.7, null]}, "c": {"300 K": [0.058, 0.57, 5.3, null], "600 K": [0.056, 0.55, 5.2, null], "900 K": [0.054, 0.53, 5.1, null]}}, "fermi_level_above_the_conduction_band_bottom_eV": {"300 K": [-0.04, 0.03, 0.2, null], "600 K": [-0.14, -0.01, 0.19, null], "900 K": [-0.27, -0.08, 0.17, null]}, "conductivity_mass_in_electron_masses": {"300 K": [0.37, 0.37, 0.4, null], "600 K": [0.38, 0.38, 0.4, null], "900 K": [0.39, 0.4, 0.41, null]}, "seebeck_mass_in_electron_masses": {"300 K": [0.37, 0.37, 0.38, null], "600 K": [0.37, 0.37, 0.38, null], "900 K": [0.38, 0.38, 0.38, null]}, "highest_power_factor_over_relaxation_time_1e10_W_per_m_K2_s": {"300 K": 2.5, "600 K": 7.0, "900 K": 13}, "doping_at_that_power_factor_per_cm3": {"300 K": 2e+19, "600 K": 5e+19, "900 K": 1e+20}, "seebeck_coefficient_at_that_power_factor_microvolt_per_K": {"300 K": -130, "600 K": -135, "900 K": -134}, "gap_of_these_bands_eV": 3.95}, "structure": {"cell": {"a": 5.201, "c": 16.561}, "sites": [["Ca", "3a", 0, 0, 0], ["Ga", "6c", 0, 0, 0.1823], ["Sn", "3b", 0, 0, 0.5], ["O", "18f", 0.0028, 0.3192, 0.8967]], "relaxed_in": "r²SCAN", "starting_structure": "a calculated one from the Open Quantum Materials Database"}, "ground_state": {"method": "r²SCAN", "program": "dft", "energy_above_hull_meV_per_atom": 53, "magnetic_order": "none"}, "notes_on_the_results": {"notes": ["The bands have a gap of 3.95 eV, against a gap of 3.95 eV without spin–orbit coupling.", "Within 0.3 eV of their bottom, the conduction bands have minima at Γ (one valley).", "A null Seebeck coefficient at one doping is where the Fermi level would lie over 0.5 eV beyond the gap, which wasn't calculated."]}, "run_times": {"this_property": ["r²SCAN+SOC single point with band energies, 3 runs (10 atoms, 81 k-points): from 6 s (bands at 28 k-points) to 73 s (bands at 274 k-points) on 16 vCPUs, summing to 94 s.", "BoltzTraP2, band interpolation and Boltzmann transport (10 atoms, 10 bands, 318 irreducible k-points): 9 s on 4 vCPUs (AMD EPYC).", "BoltzTraP2, band interpolation and search for valleys (10 atoms, 10 bands, 318 irreducible k-points): 5 s on 4 vCPUs (AMD EPYC).", "Together these used 26 vCPU-minutes."]}}